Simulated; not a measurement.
{"formula": "TlNiF6", "space_group": "P-1", "property": "magnetic ground state among collinear orders", "method": {"name": "r²SCAN+U (U = 2.4 eV on Ni)", "program": "dft", "known_error": "On oxides and halides with a U in our tests, it told rightly whether a magnet has a net moment or is an antiferromagnet in 158 of 184, missed measured ordered moments by 0.3 μB on average, and gave an order to 10 of 11 that really have none. Its competing phases and elements may have used any of our builds. Put on one zero, their energies agreed within 0.13 meV per atom in nine of ten, but about one magnetic run in fifty ended in another state."}, "notes": ["The moments are spins alone, and a site's is that within a sphere whose radius is about 0.4 of its atom's shortest bond.", "A label such as F2 counts that element's sites, in the structure's order.", "The values with spin–orbit coupling rest on a further run, with no atom moved and the spins started along c. All the others leave it out.", "In our tests on five chlorides and bromides, the gap in r²SCAN with a U was up to 1.5 eV too narrow. We have tested no fluoride, whose gap may be several eV too narrow."], "caution": "Some of these results are doubtful; see the notes after them.", "structure": {"cell": {"a": 4.926, "b": 5.017, "c": 5.409, "alpha": 65.55, "beta": 63.81, "gamma": 62.56}, "sites": [["Tl", "1a", 0, 0, 0], ["Ni", "1h", 0.5, 0.5, 0.5], ["F", "2i", 0.1258, 0.4307, 0.7305], ["F", "2i", 0.2676, 0.8918, 0.2592], ["F", "2i", 0.4424, 0.7192, 0.7244]], "relaxed_in": "r²SCAN+U (U = 2.4 eV on Ni)", "starting_structure": "a calculated one from the Alexandria database"}, "values": {"magnetic_order": "ferromagnetic", "kind_of_order_is_decided_in_this_method": false, "net_moment_μB_per_formula_unit": 1.0, "magnetisation_T": 0.11, "site_moments_μB": {"Ni": 0.94, "F2": 0.05}, "with_spin_orbit": {"sizes_of_spin_moments_μB": {"Ni": 0.94}, "net_spin_moment_μB_per_formula_unit": 1.0}, "without_it_on_the_same_k_points": {"sizes_of_spin_moments_μB": {"Ni": 0.94}, "net_spin_moment_μB_per_formula_unit": 1.0}, "list_of_orders": [{"order": "parallel spins", "energy_meV_per_magnetic_atom": 0}, {"order": "spins opposed in none of the Ni–Ni pairs at 4.93 Å, all at 5.02 Å and all at 5.41 Å", "energy_meV_per_magnetic_atom": 0.3}, {"order": "spins opposed in all of the Ni–Ni pairs at 4.93 Å, none at 5.02 Å and none at 5.41 Å", "energy_meV_per_magnetic_atom": 0.5}, {"order": "spins opposed in all of the Ni–Ni pairs at 4.93 Å, all at 5.02 Å and none at 5.41 Å", "energy_meV_per_magnetic_atom": 0.8}]}, "ground_state": {"method": "r²SCAN+U", "program": "dft", "energy_above_hull_meV_per_atom": 22}, "notes_on_the_results": {"notes": ["By their coarse meshes of k-points, the list's energies can be several meV off.", "The magnetic order is undecided, since the lowest states are too close to rank with confidence. One of them has opposed spins and no net moment, and the values are for another.", "This is the lowest state found from ten collinear starts. The list's distances and energies, per Ni, are from rougher runs with fewer k-points, on the structure relaxed from parallel spins. With the full k-points, and relaxed only where that promised a gain, the best other state lies 0.3 meV per Ni higher. The gap depends on the order: in r²SCAN+U and on the same k-points, another state, with opposed spins and no net moment, has a gap that is 0.21 eV wider. In the rougher runs, an opposed order at +1.0 meV per Ni has a gap in r²SCAN+U that is 0.29 eV wider than parallel spins'. The list leaves out further states, from +1.0 up.", "The electrons with a U may settle in several states, and this is the lowest that a search found in this cell. A run that starts from free atoms' orbitals, with high parallel spins, ends instead in another insulating state with moments of 2.2 μB. That lies 16 meV per atom above the lowest state that a search of the orbitals finds, with both on a starting guess that a learned potential had relaxed and DFT hadn't."]}}